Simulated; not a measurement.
{"formula": "KLiThSe3", "space_group": "Cmcm", "property": "band gap", "method": {"name": "HSE06, without phonons or spin–orbit coupling, but for the values that name the coupling", "program": "dft", "known_error": "In our tests on 150 semiconductors to which it gave 1 to 4 eV, HSE06 missed the measured gap by 0.3 eV on average, and was up to about 1 eV too narrow in ionic ones."}, "notes": ["The change that spin–orbit coupling makes to the gap is from HSE06 made self-consistent with it.", "In our tests on 16 gaps under 4 eV, HSE06 with the coupling was 0.2 eV narrower than measured on average, and it can be 1 eV narrower in an ionic crystal.", "Coordinates of k are in the reciprocal axes of the conventional cell."], "structure": {"cell": {"a": 4.311, "b": 14.001, "c": 11.159}, "sites": [["K", "4c", 0, 0.2569, 0.25], ["Li", "4c", 0, 0.5355, 0.25], ["Th", "4a", 0, 0, 0], ["Se", "4c", 0, 0.9372, 0.25], ["Se", "8f", 0, 0.3687, 0.5595]], "relaxed_in": "r²SCAN+rVV10", "starting_structure": "a calculated one from the Open Quantum Materials Database"}, "values": {"band_gap_eV": 3.12, "gap_type": "indirect", "valence_top_at": "zone-boundary point k = (0, 0, 0.5)", "conduction_bottom_at": "zone-boundary point k = (0, 1, 0)", "least_direct_gap_eV": 3.16, "least_direct_gap_at": "zone-boundary point k = (0, 1, 0)", "band_gap_with_spin_orbit_eV": 3.02, "least_direct_gap_with_spin_orbit_eV": 3.15}, "ground_state": {"method": "r²SCAN+rVV10", "program": "dft", "energy_above_hull_meV_per_atom": 2, "band_gap_eV": 2.77, "band_gap_with_spin_orbit_eV": 2.68, "magnetic_order": "none"}, "run_times": {"this_property": ["HSE06 single point with band energies, 2 runs (12 atoms): 14 s (12 k-points, bands at 1 k-point) and 28 s (24 k-points, bands at 5 k-points) on 16 vCPUs (Intel Xeon).", "HSE06+SOC single point with band energies (12 atoms, 12 k-points, bands at 1 k-point): 2.1 min on 16 vCPUs (Intel Xeon).", "Together these used 46 vCPU-minutes."]}}